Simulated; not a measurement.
{"formula": "Sr2SmCu2GaO7", "space_group": "Ima2", "property": "magnetic ground state among collinear orders", "method": {"name": "r²SCAN+U (U = 3 eV on Cu)", "program": "our DFT code", "known_error": "It can choose the wrong order, or give one to a crystal that really has none, and on three antiferromagnets of divalent Cu in our tests, r²SCAN with a U made the strongest coupling 1.3 to 1.9 times the measured one. Its competing phases and elements may have used one too. Put on one zero, their energies agreed within 0.13 meV per atom in nine of ten, but about one magnetic run in fifty ended in another state."}, "notes": ["The moments are spins alone, and a site's is that within a sphere whose radius is about 0.4 of its atom's shortest bond.", "Sm is calculated as trivalent, with its 4f electrons held in the core, so their moment and levels are left out. Its PAW file is pslibrary's, regenerated with an added f projector that was set by agreement with VASP.", "Sm's empty 4f level may really lie below the conduction band, and narrow the gap.", "In our tests on ten oxides and oxychlorides of divalent Cu, the gap in r²SCAN with a U missed measured ones by 0.4 eV on average, and was from 1.0 too narrow to 0.4 too wide."], "caution": "Some of these results are doubtful; see the notes after them.", "structure": {"cell": {"a": 22.9, "b": 5.521, "c": 5.42}, "sites": [["Sr", "8c", 0.1516, 0.0168, 0], ["Sm", "4a", 0, 0, 0.0033], ["Cu", "8c", 0.075, 0.5009, 0.0036], ["Ga", "4b", 0.25, 0.5706, 0.9632], ["O", "4b", 0.25, 0.6222, 0.6169], ["O", "8c", 0.0642, 0.2478, 0.2518], ["O", "8c", 0.0667, 0.751, 0.7548], ["O", "8c", 0.1768, 0.0456, 0.5276]], "relaxed_in": "r²SCAN+U (U = 3 eV on Cu)", "starting_structure": "a calculated one from the Materials Project"}, "values": {"magnetic_order_without_4f_moments": "antiferromagnetic", "kind_of_order_is_decided_in_this_method": true, "net_moment_without_4f_moments_μB_per_formula_unit": 0.0, "site_moments_without_4f_moments_μB": {"Cu": [0.6, -0.6]}, "list_of_orders": [{"order": "spins opposed in all of the Cu–Cu pairs at 3.49 Å, all at 3.87 Å and all at 7.95 Å", "energy_meV_per_magnetic_atom": -166}, {"order": "the ground state's order (spins opposed in all of the Cu–Cu pairs at 3.49 Å, all at 3.87 Å and none at 7.95 Å)", "energy_meV_per_magnetic_atom": -166}, {"order": "spins opposed in none of the Cu–Cu pairs at 3.49 Å, all at 3.87 Å and all at 7.95 Å", "energy_meV_per_magnetic_atom": -162}, {"order": "spins opposed in none of the Cu–Cu pairs at 3.49 Å, all at 3.87 Å and none at 7.95 Å", "energy_meV_per_magnetic_atom": -162}, {"order": "parallel spins", "energy_meV_per_magnetic_atom": 0}]}, "ground_state": {"method": "r²SCAN+U", "program": "our DFT code", "energy_above_hull_meV_per_atom": 0}, "notes_on_the_results": {"notes": ["By their coarse meshes of k-points, the list's energies can be several meV off.", "Spins are opposed in all of the Cu–Cu pairs at 3.44 Å and in all at 3.87 Å. The pairs that O bridges at over 140° are Cu–O–Cu at 3.87 Å (165 to 169°), all opposed.", "This is the lowest state found from 14 collinear starts. The list's distances and energies, per Cu, are from rougher runs with fewer k-points, on the structure relaxed from parallel spins. With the two compared states relaxed and with the full k-points, this state lies 171 meV per Cu below parallel spins. The list leaves out further states, from −111 up. In the list, the state at 0 is a metal.", "The electrons with a U may settle in several states, and this is the lowest that a search found in this cell."]}}